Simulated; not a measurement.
{"property": "adsorption energy", "adsorbate": "C2H6", "adsorbate_name": "ethane", "adsorbate_formula": "C2H6", "surface": "bare CoSi₂(111), ending in a Si–Co–Si trilayer", "series": ["Adsorption of ethyl compounds, EtX, on bare CoSi₂(111), ending in a Si–Co–Si trilayer, changing the head group X", "Adsorption of the C2 hydrocarbons on bare CoSi₂(111), ending in a Si–Co–Si trilayer, changing the order of the C–C bond", "Adsorption of C2H6 on bare silicides and aluminides, changing the compound"], "definition": "The energy of the slab with one adsorbate, less those of the relaxed clean slab and the free adsorbate, so that a negative one means binding. It has no zero-point, thermal or spin–orbit term.", "method": "Plane-wave PAW DFT, with a dipole correction and Gaussian smearing of 0.2 eV, extrapolated to none. r²SCAN+rVV10 relaxed the slabs at a cutoff of 570 eV with a shifted 3×3 mesh. rev-vdW-DF2 and vdW-DF2 each relaxed the lowest structure and its references again, with no search of its own (so a looser form may be lower in it) and with the slab scaled to its own lattice, at 510 eV (570 for vdW-DF2). The free adsorbate is in a box, at Γ with 0.01 eV of smearing. The DFT code's cutoffs are the middle of a smooth edge, and its single points have its search for lower electronic states. The slab's runs have no spin.", "slab": "The slab was cut from the bulk crystal, with 3 Si–Co–Si trilayers. The lowest is held at the bulk's places. Its cell has 54 Si and 27 Co, and one adsorbate on one side, which is 0.91 per nm².", "search": "The learned potential PET-MAD with D3 and another learned potential proposed poses from 240 starts and 48 further moves. DFT took a few steps in 10 trials, and went on to relax 4. The search was for the whole molecule, and didn't look for its reactions, whose products may lie much lower. Starts were put in contact, so a barrier may lie between the gas and a structure here.", "known_errors": "This sort of face wasn't checked against measurements. On others r²SCAN+rVV10 mostly bound small adsorbates too strongly, with mean errors of 23% for atoms, radicals and CO on bare metals, 31% for other molecules there and 41% on bare conducting compounds. Against the RPA on its own structures, on Cu, Ru, Mo and TiN, r²SCAN+rVV10 bound molecules more strongly by 0.42 eV on average (44%, in 38 cases), and atoms and radicals by 0.45 eV (12%, in 17). rev-vdW-DF2 did so by 21% and 13%. In 70 random cases, two searches that were at least as thorough as this one differed by over 0.05 eV in five (by up to 1.2 eV, or about 50%), and in a sixth only one of them found a minimum with the molecule whole. So a lower structure is missed in a few per cent or more. In 25 cases, 1.3 to 2 times the area moved the energy by 0.02 eV on average (1%), and 0.19 at most. On ten metallic faces two more held layers moved CO's and O's energies by 0.06 eV on average (2%), and by 0.13 at most.", "adsorption_energy_eV": {"r²SCAN+rVV10": -0.2, "rev-vdW-DF2": -0.2, "vdW-DF2": -0.2}, "agreement": "The 3 functionals agree on the sign. They span 0.00 eV, or 0% of r²SCAN+rVV10's value.", "in_r²SCAN+rVV10": {"geometry": {"about": "A bond here is a distance within 0.4 Å of the sum of two covalent radii, or 0.3 Å with H.", "binding": "No atom of it is within bonding distance of the surface, and it has no ordinary hydrogen bond.", "pair_that_comes_nearest_to_a_bond_ang": {"adsorbate H to surface Si": 3.16}, "height_of_its_lowest_C_over_the_outermost_Si_ang": 3.43, "its_most_changed_bonds_free_and_adsorbed_ang": {"C–H": [[1.091, 1.094], [1.091, 1.093], [1.091, 1.093], [1.091, 1.092]], "C–C": [[1.522, 1.522]]}, "largest_move_in_the_slab_but_for_H_ang": {"Co": 0.03}, "shortest_distance_to_its_periodic_images_ang": 8.39}, "parts_of_the_energy_eV": {"straining_the_slab": 0.0, "straining_the_adsorbate": 0.0, "joining_the_two_in_those_shapes": -0.2}, "rVV10's_term_within_the_whole_eV": -0.15, "bader_charges_e": {"net_on_the_adsorbate's_atoms": -0.03}, "dipole_of_the_free_adsorbate_debye": 0.0, "work_function_clean_and_covered_eV": [5.33, 5.26], "structure": {"about": "In Å, from the slab's nearest atom, with z along the outward normal.", "cell_ang": [[11.259, 0.0, 0.0], [-5.629, 9.75, 0.0], [0.0, 0.0, 29.0]], "adsorbate": ["C 0.51 1.75 3.44", "C 1.84 1.01 3.46", "H 0.21 2.01 2.42", "H 0.57 2.68 4.01", "H -0.29 1.14 3.87", "H 2.64 1.61 3.01", "H 1.79 0.07 2.89", "H 2.15 0.76 4.48"], "nearest_atoms_of_the_slab": ["Si 0.00 0.00 0.00", "Si 1.88 3.25 0.00", "Si -1.88 3.25 0.02", "Si 3.75 0.00 0.00", "Co 1.88 1.08 -0.67", "Co -1.87 1.08 -0.65", "Co 0.00 4.33 -0.64", "Si 0.00 2.17 -1.44", "Si 1.88 -3.25 0.02", "Si 1.88 -1.09 -1.44"]}}, "as_the_other_functionals_relaxed_it": {"rev-vdW-DF2": {"lattice_longer_by_percent": 0.8, "distance_from_its_H_to_Si_ang": 3.19}, "vdW-DF2": {"lattice_longer_by_percent": 3.1, "distance_from_its_H_to_Si_ang": 3.35}}, "orbital_levels_from_the_vacuum_eV": {"about": "An empty level within 1.2 eV of the vacuum is left out.", "r²SCAN+rVV10": {"free_adsorbate": {"highest_filled": -8.42}}}, "runs_below": "They are those on the slab with its adsorbate, and any that ran out of memory. The references' had like inputs, and are left out with their warnings. The first steps were stopped after six on purpose, which the DFT code can call a failure.", "run_times": ["relaxations with a learned potential, and not DFT (89 atoms): 25 s on one shared H100.", "search for poses with the learned potential PET-MAD-S 1.6.0 and D3 (89 atoms): 848 s on 16 vCPUs (Intel Xeon).", "r²SCAN+rVV10 first steps from several poses in the DFT code, 3 runs (89 atoms): 816 to 2,667 s each on 8 vCPUs (AMD EPYC, Intel Xeon).", "r²SCAN+rVV10 relaxation, 4 runs (89 atoms): 104 to 254 s each on 8 vCPUs (AMD EPYC, Intel Xeon).", "r²SCAN+rVV10 single point, 4 runs (89 atoms): 286 to 1,024 s each on 8 vCPUs (AMD EPYC, Intel Xeon).", "rev-vdW-DF2 relaxation (89 atoms): 846 s on 8 vCPUs (Intel Xeon).", "rev-vdW-DF2 single point (89 atoms): 111 s on 8 vCPUs (Intel Xeon).", "vdW-DF2 relaxation (89 atoms): 454 s on 8 vCPUs (AMD EPYC).", "vdW-DF2 single point (89 atoms): 141 s on 8 vCPUs (Intel Xeon)."]}